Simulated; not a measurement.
{"formula": "BeO", "space_group": "P4_2/mnm", "property": "point defect", "of": {"defect": "C on O's site"}, "method": {"name": "HSE06 supercell at one k-point, with the atoms held where r²SCAN left them after a search in PBEsol, and corrected for its size", "program": "VASP 6.6.1, with our DFT code for the band gap and the permittivities, and pydefect 0.10.1 for the correction", "known_error": "Only two deep acceptors' levels were checked, which were 0.06 and 0.13 eV deeper than measured."}, "notes": ["Charges from +4 to −2 were calculated, in a supercell of 128 atoms whose images lie 10.7 Å apart. There, at one mean-value k-point, away from Γ, VASP relaxed 23 defect structures with PBEsol, and then, with r²SCAN, the best at each charge that the defect held. A relaxation stops, often at its first step in the second functional, once it is predicted to gain under 4 meV more in the first or 8 meV in the second, and that gain is counted. One that runs out of steps may have up to 50 meV left. The size correction (after Kumagai and Oba) uses a static permittivity of 5.7 to 7.3 by axis.", "The remaining notes are on the crystal's structure and ground state.", "A real form can lie above another if it is made at high pressure or temperature. DFT can also misrank two forms, as r²SCAN puts rutile above anatase, and hcp Co above bcc.", "The gap in r²SCAN is typically 20 to 30% too narrow, by our tests."], "caution": "Some of these results are doubtful; see the notes after them.", "structure": {"cell": {"a": 4.604, "c": 2.683}, "sites": [["Be", "4f", 0.1733, 0.1733, 0], ["O", "4g", 0.1889, 0.8111, 0]], "relaxed_in": "r²SCAN", "starting_structure": "a calculated one from the Materials Project"}, "values": {"host_band_gap_eV": 9.14, "stable_charges": null, "transition_levels": [{"charges": "+4/+1", "above_valence_band_eV": null, "below_conduction_band_eV": null}, {"charges": "+1/0", "above_valence_band_eV": 2.61, "below_conduction_band_eV": 6.53}, {"charges": "0/-1", "above_valence_band_eV": 4.29, "below_conduction_band_eV": 4.85}, {"charges": "-1/-2", "above_valence_band_eV": 4.84, "below_conduction_band_eV": 4.3}]}, "ground_state": {"method": "r²SCAN", "program": "our DFT code", "energy_above_hull_meV_per_atom": 15, "magnetic_order": "none"}, "notes_on_the_results": {"notes": ["VASP then ran HSE06 on seven of the defect's structures and on the perfect cell, with the atoms held. Those are the states that were stable in r²SCAN or might become so, and the hybrid hasn't tested any other charge. The valence-band top is the perfect cell's highest level, moved by r²SCAN's step from its k-point to the true top, and the gap of 9.1 eV is HSE06's by our DFT code.", "The study in r²SCAN has these doubts. The closed shell at a charge of +2 came out unstable beside a stable open one, from whose structure it wasn't started. So a lower form or spin of it may have been missed, and its energy and levels aren't settled. The hybrid ran only on its structures, so a level beside a charge of +2 isn't settled here either.", "As the Fermi level rises through the gap, the defect's charge seems to go from +4 to +1, then 0, then −1, then −2. (+4/+1) isn't settled, and came out 1.94 eV above the valence-band top and 7.20 eV below the conduction-band bottom. It takes more than one electron at once (negative U), and there the charge +3 lies 0.89 eV higher and +2 lies 0.73 eV higher. (+1/0) lies 2.61 eV above the valence-band top and 6.53 eV below the conduction-band bottom. (0/−1) lies 4.29 eV above the valence-band top and 4.85 eV below the conduction-band bottom. (−1/−2) lies 4.84 eV above the valence-band top and 4.30 eV below the conduction-band bottom.", "Counting from the valence-band top, the study from r²SCAN's energies, in the same gap, has (+4/+1) at 1.86 eV; (+1/0) at 2.79 eV; (0/−1) at 4.37 eV; (−1/−2) at 5.04 eV. Not all of that study's levels are settled.", "At a charge of −2, it has 6 Be at 1.66 to 1.91 Å, where O had 4 Be at 1.61 to 1.67 Å, and 2 Be atoms have moved 0.9 Å towards the defect's site. At a charge of −1, with one unpaired electron and 58% of the atoms' spin on one C, it has 4 Be at 1.65 to 1.73 Å, where O had 4 Be at 1.61 to 1.67 Å. At a charge of 0, with two unpaired electrons and 61% of the atoms' spin on one C, it has 4 Be at 1.75 to 1.78 Å, where O had 4 Be at 1.61 to 1.67 Å. At a charge of +1, with three unpaired electrons and 63% of the atoms' spin on one C, it has 4 Be at 1.85 to 1.94 Å, where O had 4 Be at 1.61 to 1.67 Å. At a charge of +4, it has 3 O at 1.43 to 1.50 Å, where O had 4 Be at 1.61 to 1.67 Å (of which 4 Be are now 2.10 to 3.85 Å away), and lies 1.8 Å off the site, and one Be atom has moved 1.1 Å off its site.", "No charge more positive than +4 was calculated, though it may reach one, so a level may be missing. Each charge's spin was chosen in PBEsol, at a k-point that splits degenerate levels, so a higher one may be the true one. Only the nearest neighbours are listed, so longer bonds may be left out.", "HSE06 often makes so wide a gap too narrow, by a few tenths of an eV or, in the widest, by over 2 eV, so levels may lie further from one edge or both than is given, and one just inside the true gap may be missed.", "The remaining notes are on the crystal's structure and ground state.", "The crystal lies 15 meV per atom above another structure of this formula, a measured one (COD 9008861) in space group P6_3mc."]}, "run_times": {"this_property": ["Our DFT code, r²SCAN single point (8 atoms, 160 k-points): 4 s on 4 vCPUs (AMD EPYC).", "Our DFT code, HSE06 single point with band energies (8 atoms, 108 k-points, bands at 1 k-point): 7 s on 16 vCPUs (AMD EPYC).", "Our DFT code, r²SCAN single point with band energies (8 atoms, 539 k-points, bands at 4 k-points): 5 s on 4 vCPUs (AMD EPYC).", "Our DFT code, r²SCAN DFPT Γ-point phonons, permittivity and Born charges with their ground state (8 atoms, 160 k-points, further k-points of its own for the field's response): 12 s on 4 vCPUs (AMD EPYC).", "pydefect, finite-size charge corrections, 30 runs: 2 to 3 s each on 4 vCPUs, summing to 67 s.", "Its runs, timed or not, include those on the perfect crystal, and the semilocal search for the defect's structures."]}}